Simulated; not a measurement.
{"formula": "Ba3CaTe4", "space_group": "P2/c", "property": "spin–orbit splittings at the band edges", "method": {"name": "r²SCAN with spin–orbit coupling", "program": "dft", "known_error": "In our tests on 11 semiconductors with no atom heavier than tellurium, r²SCAN's split-off energies were typically 5% under the measured ones (in Carrier and Wei, arXiv:cond-mat/0403409), while its gaps are usually too narrow, and its spin splittings have had only one test against measurement (Sakano et al., arXiv:1205.3005)."}, "notes": ["The bands, and so the gap, were made self-consistent with spin–orbit coupling, with no atom moved.", "The crystal has an inversion, which with time reversal keeps every level twofold, so no band's spins are split.", "The remaining notes are on the crystal's structure and ground state.", "The gap in r²SCAN+rVV10 is typically 20 to 30% too narrow, by our tests.", "With spin–orbit coupling a gap in r²SCAN+rVV10 is usually too narrow, so it needn't be nearer the real one than the gap without."], "structure": {"cell": {"a": 8.405, "b": 9.714, "c": 8.397, "beta": 109.51}, "sites": [["Ba", "2e", 0, 0.1229, 0.25], ["Ba", "2e", 0, 0.6278, 0.25], ["Ba", "2f", 0.5, 0.3727, 0.25], ["Ca", "2f", 0.5, 0.8784, 0.25], ["Te", "4g", 0.2574, 0.3654, 0.51], ["Te", "4g", 0.2686, 0.1156, 0.9981]], "relaxed_in": "r²SCAN+rVV10", "starting_structure": "a calculated one from the Alexandria database"}, "values": {"r²SCAN_gap_without_the_coupling_eV": 1.92, "r²SCAN_gap_with_the_coupling_eV": 1.66, "valence_top_at": "Γ", "conduction_bottom_at": "Γ", "valence_spin_splitting_meV": 0, "valence_spin_splitting_coefficient_α_eV_Å": 0, "conduction_spin_splitting_meV": 0, "conduction_spin_splitting_coefficient_α_eV_Å": 0}, "ground_state": {"method": "r²SCAN+rVV10", "program": "dft", "energy_above_hull_meV_per_atom": 31, "magnetic_order": "none"}, "notes_on_the_results": {"notes": ["Without the coupling, the valence edge at Γ has three levels within 22 meV. With it, the second pair of levels there lies 14 meV lower than the first, and the third 451 meV lower. The closest fit to one threefold level has a split-off energy of 443 meV. That doesn't count as a value, since without the coupling another level lies 412 meV lower, and the coupling here may be strong enough to mingle the two.", "Without the coupling, the conduction edge isn't a threefold level that lies clear of the other bands, so it gets no split-off energy."]}, "run_times": {"this_property": ["r²SCAN single point (16 atoms, 16 k-points): 12 s on 4 vCPUs (AMD EPYC).", "r²SCAN single point (16 atoms, 60 k-points): 15 s on 16 vCPUs (AMD EPYC).", "r²SCAN single point with band energies, 2 runs (16 atoms, 16 k-points): 8 s (bands at 25 k-points) and 20 s (bands at 68 k-points) on 16 vCPUs (AMD EPYC).", "r²SCAN+SOC single point with band energies (16 atoms, 16 k-points, with a search for the band edges over many further k-points): 32 s on 16 vCPUs (AMD EPYC).", "Together these used 21 vCPU-minutes."]}}